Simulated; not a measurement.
{"formula": "Hf2CoCu3Al2", "space_group": "P3m1", "property": "magnetic moments under pressure", "method": {"name": "r²SCAN, from cells of slightly less and more volume with the shape and atoms relaxed, at 0 K", "program": "dft", "known_error": "In our tests of r²SCAN on three strongly magnetic metals, the net moment's fall with pressure was within 12% of the measured one in two of them, but three times too small in YFe₂, and in 29 crystals whose d ln m/d ln V was 1 or more, another meta-GGA found no magnetic order in half, and typically differed by a factor of two in the rest."}, "notes": ["The values leave out spin–orbit coupling.", "The remaining notes are on the crystal's structure and ground state.", "r²SCAN puts the magnetic metals Cr, Fe and Co too low in energy beside many of their compounds, so one that has been made can seem unstable, most of all where that element is among its competing phases."], "caution": "The crystal's structure or ground state is in some doubt; see the notes after the results.", "structure": {"cell": {"a": 4.145, "c": 7.971}, "sites": [["Hf", "1a", 0, 0, 0], ["Hf", "1b", "1/3", "2/3", 0.4879], ["Co", "1a", 0, 0, 0.3306], ["Cu", "1a", 0, 0, 0.6579], ["Cu", "1b", "1/3", "2/3", 0.1561], ["Cu", "1b", "1/3", "2/3", 0.833], ["Al", "1c", "2/3", "1/3", 0.2552], ["Al", "1c", "2/3", "1/3", 0.7503]], "relaxed_in": "r²SCAN", "starting_structure": "a calculated one from the Open Quantum Materials Database"}, "values": {"log_moment_slope_with_log_volume": 3.15, "hydrostatic_bulk_modulus_GPa": 144}, "ground_state": {"method": "r²SCAN", "program": "dft", "energy_above_hull_meV_per_atom": 47, "magnetic_order": "antiferromagnetic"}, "notes_on_the_results": {"notes": ["With 2% less and more volume (steps of 0.02 in ln V), and the shape and atoms relaxed, in the same magnetic order, the pressure changes by +3.00 and −2.76 GPa, which is a bulk modulus of 144 GPa. Each 1% of volume changes a by 0.33% and c by 0.33%.", "The integral of the spin density's size, which is 0.21 μB per atom, changes by −6.75% when squeezed and by +5.85% when stretched, so d ln m/d ln V is 3.15.", "The remaining notes are on the crystal's structure and ground state.", "Only some starts reach its moments, and DFT often gives such a metal moments that the real one lacks, so this one's may not be real.", "In its magnetic order, a distortion shifts atoms by up to 0.01 Å, which is averaged out in the structure that is given."]}, "run_times": {"this_property": ["r²SCAN relaxation in a fixed cell, 7 runs (16 atoms, 384 k-points, spin-polarised): from 61 s (1 step) to 2.6 min (4 steps) on 16 vCPUs (AMD EPYC), summing to 12 min."]}}